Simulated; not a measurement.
{"material": "amorphous SiO₂/largely crystalline HfO₂ with an oxide layer of U, at 3.6×10¹⁴ cations/cm²", "family": "thinner and thicker dipole layers between amorphous silica and largely crystalline hafnia", "design": {"dopant": "U", "codopant": null, "share": 50, "cations": 4}, "added_cations_1e14_per_cm2": {"U": 3.63}, "method": "Learned potentials made this structure. NEP89 quenched the two films, and PET-MAD relaxed them, and then, with every mass set to 25 u, melted the middle of the stack at 5000 K, held it at 3200 K for 4.5 ps, cooled it to 1400 K in 9 ps and then to 100 K, and relaxed it. r²SCAN at 500 eV (PAW, Γ point, dipole correction) then relaxed it for up to 12 steps, towards 0.12 eV/Å. Atoms tagged 0 stayed where the potentials put them, and those tagged 2 moved as one body. The undoped stacks' and crystalline oxides' values were calculated beforehand in the DFT code, with the same PAW files. A threshold shift is the vacuum step of a blank, which is the same stack with a layer of HfO₂, less this stack's. The blank's layer has as many cations as this one. What HSE06 adds to the blank is taken from a blank with eight. No cell was tested for whether bonds still join the silica to the hafnia.", "check_against_measurements": "At this dose the method failed its check. With La, Al and Y, mean shifts from the blank were 0.165 V off, where predicting no shift gives 0.166, though the three came out in the measured order. From the stack with no layer, which wasn't the check's zero, they were 0.05 V off. The measured values were interpolated or scaled from other doses, and the other elements and quantities are unchecked at this one. No measured shift was compared for U.", "limits": "There is no silicon channel, gate metal or fixed charge, and the layer was put at the interface by hand. The potentials have no explicit long-range electrostatics. PET-MAD's energies favour large dipoles more than r²SCAN's do, so it probably exaggerates differences between layers. The slab's free faces can set its gap. The melt's height is fixed by an assumed volume for each oxide, which the added thickness mostly repeats.", "note": "This is one small glass. Its step scatters from glass to glass by 0.6 to 1.2 V, depending on the layer, so only the mean of many is a prediction. A state's shares are as the DFT code divides it among the atoms, and another division would give other shares.", "zero_of_the_shifts": "The blank only adds HfO₂ to HfO₂, which should shift nothing, yet its vacuum step lies 0.21 ± 0.05 V from that of the stack with no layer, for an unknown cause. So the zero of these shifts is unsure by about that much, and those from the blank were mostly more negative than the measured ones.", "threshold_shift_of_all_cells_V": {"mean": -0.295, "standard_error": 0.068, "cells": 122, "mean_from_the_stack_with_no_layer": -0.094}, "r2SCAN": {"vacuum_step_hafnia_less_silica_eV": -1.607, "slab_gap_eV": 1.742, "highest_filled_state_shares": {"Si": 0.0, "O": 0.9, "Hf": 0.07, "U": 0.03}, "lowest_empty_state_shares": {"Si": 0.0, "O": 0.11, "Hf": 0.0, "U": 0.89}, "threshold_shift_V": -0.256, "largest_force_left_eV_per_angstrom": 0.089, "dopants": {"U": {"effective_coordination_number": 4.49, "oxygen_bond_angstrom": 1.997, "share_of_its_oxygens_on_Si": 0.18, "share_of_its_oxygens_on_Hf": 0.65}}, "Si_O_Si_bridges": 43, "oxygens_on_one_Si": 10, "O_O_bonds": 0}, "structure_from_the_learned_potentials": {"cell_angstrom": [10.5, 10.5, 28.0], "elements": "Si O Si O O O O O O Si O O O O Si Si O Si O Si O O O O Si O Si Si O O Si O O Si Si Si O O O Si O Si O O O Si Si Si Si O O O O O O O O O O O Si Si O O Si O O Si O O O O Hf O O O O O O O O O O O Hf Hf Hf O Hf O O O O O Hf Hf O O Hf O Hf O O O Hf O O O O Hf Hf O O Hf O O O O Hf Hf O O Hf Hf O O Hf O O Hf O O O Hf Hf O O O Hf O Hf O Hf O U O O O U U O O O O O U O O O O", "tags": "1110101011001010111000011000011000001001101011011110011011100010000111001111212221121112122211122121222212112221222121112112111221111221122122221111111111111111", "positions_angstrom": [[4.598, 9.742, 11.422], [2.06, 2.38, 10.223], [1.256, 6.559, 13.115], [9.895, 1.526, 5.952], [5.403, 3.537, 14.798], [2.95, 8.216, 5.23], [10.18, 6.382, 13.359], [3.954, 6.67, 8.655], [0.203, 0.538, 12.965], [9.792, 1.022, 11.665], [7.539, 0.433, 5.184], [5.524, 9.154, 5.155], [1.438, 7.174, 11.616], [8.316, 4.594, 7.596], [7.499, 9.503, 11.194], [4.426, 3.384, 8.478], [3.505, 2.871, 12.348], [7.214, 4.563, 8.795], [10.496, 0.929, 10.185], [0.412, 2.685, 6.495], [1.203, 8.597, 7.142], [1.874, 0.763, 8.12], [1.94, 2.366, 6.079], [7.138, 6.042, 9.482], [7.36, 6.388, 11.06], [10.326, 4.081, 5.93], [7.068, 9.426, 5.625], [8.041, 10.284, 8.225], [0.317, 2.795, 8.124], [4.851, 8.793, 10.096], [9.94, 10.364, 14.36], [9.375, 7.399, 7.176], [2.1, 6.208, 6.724], [9.219, 7.242, 5.558], [4.06, 9.236, 5.885], [2.875, 1.327, 6.93], [6.296, 3.565, 17.143], [3.12, 4.274, 8.15], [8.546, 5.795, 5.233], [8.114, 3.683, 11.544], [6.126, 9.863, 11.945], [1.636, 7.568, 5.952], [7.847, 7.924, 11.252], [5.764, 4.244, 8.125], [7.577, 3.485, 9.994], [3.54, 2.178, 10.887], [8.265, 1.59, 6.061], [3.917, 8.274, 8.894], [1.325, 7.45, 10.064], [4.589, 3.041, 10.034], [7.487, 10.057, 9.679], [0.289, 7.352, 5.025], [3.415, 0.221, 5.886], [8.488, 5.283, 11.561], [2.434, 8.525, 9.537], [9.588, 9.929, 7.889], [6.024, 6.108, 11.944], [4.006, 0.654, 10.866], [8.617, 10.448, 11.854], [7.849, 1.303, 7.639], [10.303, 8.498, 7.939], [2.657, 5.803, 8.199], [1.502, 6.024, 9.295], [7.112, 9.356, 7.257], [8.732, 4.411, 6.052], [4.313, 8.902, 7.436], [8.168, 8.371, 5.024], [1.015, 1.711, 9.16], [1.909, 5.024, 13.238], [10.433, 8.077, 9.505], [4.19, 2.051, 7.575], [7.878, 3.098, 5.559], [6.098, 2.159, 18.741], [9.436, 9.267, 18.332], [2.764, 5.75, 17.289], [9.813, 1.285, 17.246], [0.83, 4.407, 22.975], [7.685, 3.496, 19.117], [4.331, 4.408, 22.975], [0.831, 9.657, 22.976], [9.583, 1.998, 20.966], [4.03, 8.454, 18.652], [2.582, 1.184, 14.181], [7.831, 9.656, 22.975], [9.354, 2.187, 18.887], [2.667, 9.499, 14.334], [4.722, 9.966, 17.389], [4.332, 9.656, 22.975], [0.531, 10.232, 17.529], [6.082, 9.973, 21.156], [6.08, 2.0, 20.966], [9.582, 9.973, 21.155], [0.556, 3.169, 14.957], [7.504, 6.163, 14.55], [9.212, 7.015, 14.916], [2.58, 8.506, 22.546], [4.328, 7.216, 22.913], [1.164, 8.241, 17.993], [9.582, 3.256, 22.548], [6.051, 6.038, 17.309], [4.332, 5.841, 21.445], [7.833, 4.407, 22.976], [7.834, 7.214, 22.916], [4.333, 1.966, 22.922], [9.728, 7.43, 18.721], [2.581, 4.725, 21.157], [2.601, 0.367, 17.48], [4.004, 9.3, 15.674], [9.582, 4.72, 21.153], [6.082, 3.256, 22.549], [9.582, 8.505, 22.547], [5.951, 1.066, 17.061], [0.831, 7.214, 22.92], [4.333, 0.594, 21.45], [2.576, 7.252, 20.962], [8.835, 0.965, 14.727], [0.832, 1.966, 22.921], [6.348, 8.896, 17.806], [6.098, 5.165, 13.687], [2.747, 1.767, 18.852], [2.583, 2.003, 20.967], [7.084, 3.498, 12.798], [7.796, 4.913, 17.638], [2.581, 3.258, 22.55], [4.496, 0.758, 19.312], [4.341, 6.012, 19.383], [2.587, 7.064, 18.827], [6.083, 4.724, 21.157], [6.082, 7.249, 20.964], [5.881, 7.346, 18.847], [8.98, 6.633, 17.002], [0.778, 6.047, 19.284], [1.481, 3.253, 18.212], [7.833, 0.591, 21.448], [0.831, 5.843, 21.446], [4.648, 5.84, 15.038], [4.17, 3.178, 18.315], [7.832, 1.964, 22.918], [0.833, 0.593, 21.449], [2.848, 3.692, 15.811], [7.834, 5.84, 21.446], [9.585, 7.249, 20.964], [6.081, 8.506, 22.546], [2.583, 9.977, 21.158], [4.528, 4.632, 16.603], [9.324, 2.588, 11.811], [0.73, 10.104, 15.377], [8.163, 3.559, 15.59], [2.06, 3.004, 13.799], [7.087, 2.126, 15.048], [7.785, 0.996, 19.328], [9.244, 8.897, 14.349], [0.441, 5.831, 15.71], [3.623, 9.302, 12.606], [9.652, 4.045, 17.814], [0.967, 4.496, 16.867], [7.83, 6.308, 19.263], [0.804, 0.89, 19.337], [6.06, 0.87, 14.333], [1.872, 7.681, 14.11]]}, "structure_after_r2SCAN": {"cell_angstrom": [10.5, 10.5, 28.0], "elements": "Si O Si O O O O O O Si O O O O Si Si O Si O Si O O O O Si O Si Si O O Si O O Si Si Si O O O Si O Si O O O Si Si Si Si O O O O O O O O O O O Si Si O O Si O O Si O O O O Hf O O O O O O O O O O O Hf Hf Hf O Hf O O O O O Hf Hf O O Hf O Hf O O O Hf O O O O Hf Hf O O Hf O O O O Hf Hf O O Hf Hf O O Hf O O Hf O O O Hf Hf O O O Hf O Hf O Hf O U O O O U U O O O O O U O O O O", "tags": "1110101011001010111000011000011000001001101011011110011011100010000111001111212221121112122211122121222212112221222121112112111221111221122122221111111111111111", "positions_angstrom": [[4.636, 9.785, 11.4], [2.065, 2.378, 10.23], [1.342, 6.694, 13.11], [9.895, 1.526, 5.952], [5.466, 3.828, 14.762], [2.95, 8.216, 5.23], [10.262, 6.495, 13.318], [3.954, 6.67, 8.655], [0.276, 0.724, 12.9], [9.811, 1.163, 11.621], [7.539, 0.433, 5.184], [5.524, 9.154, 5.155], [1.529, 7.264, 11.606], [8.316, 4.594, 7.596], [7.542, 9.611, 11.198], [4.426, 3.384, 8.478], [3.497, 2.916, 12.342], [7.204, 4.622, 8.774], [10.479, 0.971, 10.148], [0.412, 2.685, 6.495], [1.203, 8.597, 7.142], [1.874, 0.763, 8.12], [1.94, 2.366, 6.079], [7.166, 6.136, 9.396], [7.443, 6.522, 10.952], [10.326, 4.081, 5.93], [7.068, 9.426, 5.625], [8.041, 10.284, 8.225], [0.317, 2.795, 8.124], [4.864, 8.809, 10.095], [10.002, 10.579, 14.288], [9.375, 7.399, 7.176], [2.1, 6.208, 6.724], [9.219, 7.242, 5.558], [4.06, 9.236, 5.885], [2.875, 1.327, 6.93], [6.375, 3.856, 17.073], [3.12, 4.274, 8.15], [8.546, 5.795, 5.233], [8.178, 3.841, 11.515], [6.154, 9.89, 11.954], [1.636, 7.568, 5.952], [7.95, 8.046, 11.19], [5.764, 4.244, 8.125], [7.553, 3.593, 10.018], [3.548, 2.203, 10.882], [8.265, 1.59, 6.061], [3.933, 8.276, 8.888], [1.35, 7.482, 10.048], [4.589, 3.075, 10.039], [7.478, 10.146, 9.684], [0.289, 7.352, 5.025], [3.415, 0.221, 5.886], [8.578, 5.432, 11.46], [2.451, 8.552, 9.508], [9.588, 9.929, 7.889], [6.102, 6.274, 11.84], [4.048, 0.694, 10.845], [8.622, 10.612, 11.855], [7.849, 1.303, 7.639], [10.303, 8.498, 7.939], [2.657, 5.803, 8.199], [1.514, 6.041, 9.308], [7.112, 9.356, 7.257], [8.732, 4.411, 6.052], [4.313, 8.902, 7.436], [8.168, 8.371, 5.024], [1.027, 1.725, 9.146], [2.043, 5.183, 13.254], [10.448, 8.089, 9.506], [4.19, 2.051, 7.575], [7.878, 3.098, 5.559], [6.226, 2.459, 18.666], [9.541, 9.565, 18.251], [2.868, 6.051, 17.168], [9.93, 1.605, 17.143], [0.947, 4.744, 22.87], [7.802, 3.815, 19.013], [4.448, 4.744, 22.87], [0.948, 9.993, 22.87], [9.7, 2.335, 20.86], [4.153, 8.785, 18.577], [2.633, 1.364, 14.248], [7.948, 9.992, 22.869], [9.494, 2.508, 18.789], [2.714, 9.664, 14.312], [4.834, 10.256, 17.287], [4.449, 9.992, 22.87], [0.628, 10.532, 17.448], [6.199, 10.31, 21.05], [6.197, 2.337, 20.86], [9.699, 10.309, 21.049], [0.611, 3.422, 14.959], [7.598, 6.411, 14.46], [9.31, 7.241, 14.835], [2.698, 8.842, 22.441], [4.445, 7.552, 22.808], [1.281, 8.556, 17.892], [9.699, 3.593, 22.442], [6.148, 6.322, 17.201], [4.449, 6.177, 21.34], [7.95, 4.743, 22.87], [7.951, 7.551, 22.81], [4.45, 2.303, 22.817], [9.837, 7.729, 18.626], [2.698, 5.062, 21.052], [2.697, 0.693, 17.367], [4.079, 9.515, 15.619], [9.699, 5.057, 21.048], [6.199, 3.592, 22.443], [9.699, 8.842, 22.441], [6.086, 1.36, 16.973], [0.948, 7.551, 22.814], [4.45, 0.93, 21.344], [2.693, 7.588, 20.856], [8.924, 1.206, 14.633], [0.949, 2.302, 22.816], [6.45, 9.167, 17.636], [6.182, 5.432, 13.612], [2.854, 2.074, 18.745], [2.7, 2.34, 20.862], [7.197, 3.721, 12.822], [7.894, 5.201, 17.522], [2.698, 3.594, 22.445], [4.611, 1.074, 19.201], [4.451, 6.332, 19.265], [2.708, 7.39, 18.727], [6.2, 5.06, 21.052], [6.199, 7.586, 20.858], [5.999, 7.648, 18.733], [9.088, 6.912, 16.903], [0.909, 6.355, 19.167], [1.549, 3.581, 18.241], [7.95, 0.927, 21.343], [0.948, 6.179, 21.34], [4.737, 6.136, 14.945], [4.258, 3.481, 18.199], [7.949, 2.301, 22.812], [0.95, 0.93, 21.343], [2.912, 3.893, 15.764], [7.951, 6.177, 21.341], [9.702, 7.585, 20.858], [6.198, 8.842, 22.44], [2.7, 10.314, 21.053], [4.623, 4.911, 16.503], [9.384, 2.74, 11.747], [0.777, 10.307, 15.317], [8.265, 3.857, 15.579], [2.092, 3.154, 13.8], [7.192, 2.398, 15.037], [7.911, 1.316, 19.213], [9.318, 9.11, 14.232], [0.573, 6.111, 15.667], [3.654, 9.398, 12.601], [9.769, 4.368, 17.741], [1.077, 4.783, 16.84], [7.941, 6.628, 19.149], [0.911, 1.19, 19.235], [6.18, 1.174, 14.257], [1.911, 7.846, 14.102]]}, "run_times": ["melt and quench of 2 cells with the learned potential PET-MAD, 64 runs (160 atoms): 1,976 to 4,891 s each on 4 vCPUs (AMD EPYC, Intel Xeon).", "r²SCAN relaxation, 128 runs (160 atoms): 357 to 4,882 s each on 16 vCPUs (AMD EPYC, Intel Xeon).", "HSE06 single point, 4 runs (160 atoms): 571 to 777 s each on 16 vCPUs (AMD EPYC)."]}